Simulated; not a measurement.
{"formula": "KZnInF6", "space_group": "P-31c", "property": "refractive index and optical absorption", "method": {"name": "r²SCAN by independent particles, moved to HSE06's gap, without excitons, local fields, phonons or spin–orbit coupling", "program": "dft", "known_error": "In our tests on 54 crystals with direct gaps over 1.2 eV, it missed the refractive index measured below the gap by 3% on average, while Abbe numbers were about a quarter too high, and absorption near the edge was often only half the measured."}, "notes": ["The onsets rest on HSE06's gap, which is too narrow in such halides, and leave out excitons, which lower a real edge and so take back part of that error. In our tests on five, that gap lay from 1.5 eV under the measured edge of absorption to 0.3 above it.", "The remaining notes are on the crystal's structure and ground state.", "The gap of a halide in r²SCAN is typically 25 to 35% too narrow, by our tests."], "structure": {"cell": {"a": 5.505, "c": 11.248}, "sites": [["K", "2b", 0, 0, 0], ["Zn", "2c", "1/3", "2/3", 0.25], ["In", "2d", "2/3", "1/3", 0.25], ["F", "12i", 0.0064, 0.3781, 0.1505]], "relaxed_in": "r²SCAN", "starting_structure": "a calculated one from the Alexandria database"}, "values": {"refractive_index_at_long_wavelengths": 1.4, "electronic_permittivity": 1.97, "refractive_index_at_589_nm": 1.41, "refractive_index_at_589_nm_by_polarisation": {"across c": 1.42, "along c": 1.4}, "birefringence_at_long_wavelengths": 0.017, "birefringence_at_589_nm": 0.018, "abbe_number": 89, "onset_of_direct_absorption_at_1_per_μm_eV": 7.65, "onset_above_band_gap_eV": 0.89, "onset_of_direct_absorption_at_10_per_μm_eV": 8.28, "direct_absorption_at_589_nm_per_μm": 0, "efficiency_of_an_ideal_solar_cell_0.5_μm_thick_by_direct_absorption_percent": 0.0}, "ground_state": {"method": "r²SCAN", "program": "dft", "energy_above_hull_meV_per_atom": 24, "magnetic_order": "none"}, "notes_on_the_results": {"notes": ["Every transition is moved up by 1.72 eV, which makes the least direct gap 6.80 eV, as in HSE06. The band gap in HSE06 is 6.76 eV, and without phonons nothing is absorbed between the two.", "The transition across r²SCAN's least direct gap, at Γ, is weak: its Kane energy 2|p|²/m is 0.03 eV, as a mean over polarisations (0.05 across c and 0.00 along c). That is summed over the 2 transitions within about 0.03 eV of the lowest. The first transition at that point whose mean Kane energy is 1 eV or more lies 1.11 eV higher.", "Direct absorption that is under 1 per μm, but can still matter in a thick piece, begins at the least direct gap of 6.80 eV.", "Some polarisation reaches 1 per μm at 7.51 eV, and at 8.07 eV all of them do, a spread of 0.56 eV. By axis, it is first reached at 7.51 eV across c and 8.07 eV along c.", "Up to 14 eV, the mean ε₂, smoothed by 0.1 eV, has peaks of 1.1 at 9.7 eV and 1.0 at 11.6 eV."]}, "run_times": {"this_property": ["HSE06 single point with band energies (18 atoms, 32 k-points, bands at 1 k-point): 26 s on 16 vCPUs (Intel Xeon).", "r²SCAN single point with independent-particle optics (18 atoms, 75 k-points, 137 bands, k·p interpolation between the k-points): 97 s on 4 vCPUs (Intel Xeon).", "r²SCAN single point with independent-particle optics (18 atoms, 75 k-points, 1 k-point for the optics, 37 empty bands): 22 s on 4 vCPUs (Intel Xeon).", "Together these used 15 vCPU-minutes."]}}